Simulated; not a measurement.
{"formula": "Sc6TiSe8", "space_group": "Fm-3m", "property": "orbital make-up of the electronic states", "method": {"name": "r²SCAN, with Löwdin's projections of the states", "program": "our DFT code", "known_error": "In our tests on 61 crystals, our DFT code and VASP agreed within 0.05 eV on a centre and 1 point on a share nine times in ten, but another choice of orbitals often changes a share by 10 to 60% of itself, and typically moves a centre by 0.1 eV, or by 0.3 for an early metal's d and 0.7 for a metal's p."}, "notes": ["Our DFT code projects the states on free atoms' orbitals, made orthogonal by Löwdin's method, and our own script averages over energy, so counts and shares are approximate.", "A shell's centre is the mean energy of the middle 80% of its filled states, over all its element's atoms, and its marks are the means around their 10% and 90% points. Its count includes its share of the bonds, so a formally empty shell has one too.", "Energies are from the Fermi level, and states are counted down to −17 eV. A shell may have gaps between its marks, so its centre is a mean and needn't be a level. Weight in a distant band can pull a mark far out, and the centre too.", "Densities of states are of both spins, and are converged to about 5%, except beside narrow peaks and in dips. Those at the Fermi level are averaged over about 0.1 eV, so beside a steep edge they take in its tail.", "The rest of the states lies in shells that aren't named, such as most elements' outer s, or in no orbital, as between the atoms. Most metals' empty p shells aren't projected on, so their neighbours' counts and shares take in part of that weight.", "The d shell of Sc is wide enough to take in part of the neighbours' states, so its weight in the filled states and at the Fermi level can be too high.", "These states are calculated without spin–orbit coupling, which would split Se 4p.", "The remaining notes are on the crystal's structure and ground state.", "Without a U, r²SCAN can turn an insulating sulfide or selenide with moments into a metal, as r²SCAN did GaV₄S₈ in our tests, though most such metals had no gap in HSE06 either.", "r²SCAN can give a metal moments that are too large, or that the real one lacks, and can choose the wrong order."], "structure": {"cell": {"a": 10.839}, "sites": [["Sc", "24d", 0, 0.25, 0.25], ["Ti", "4a", 0, 0, 0], ["Se", "8c", 0.25, 0.25, 0.25], ["Se", "24e", 0.2497, 0, 0]], "relaxed_in": "r²SCAN", "starting_structure": "a calculated one from the Alexandria database"}, "values": {"filled_shells": {"Sc 3d": {"electrons_per_atom": 1.9, "centre_eV": null, "lower_mark_eV": null, "upper_mark_eV": -0.3}, "Ti 3d": {"electrons_per_atom": 2.9, "centre_eV": -1.78, "lower_mark_eV": -5.8, "upper_mark_eV": -0.1}, "Se 4p": {"electrons_per_atom": 4.8, "centre_eV": -4.7, "lower_mark_eV": -6.3, "upper_mark_eV": -3.2}}, "states_at_the_fermi_level_per_eV_per_atom": 0.4, "mean_states_per_eV_per_atom_in_ranges_from_the_fermi_level": {"−1.5 to 0 eV": 0.27, "−0.3 to 0 eV": 0.48, "0 to 0.3 eV": 0.46, "0 to 1.5 eV": 1.14}, "shares_at_the_fermi_level_percent": {"Sc 3d": 63, "Ti 3d": 25, "Se 4p": 7, "the rest": 5}, "states_at_the_fermi_level_per_eV_per_atom_of_its_element": {"Sc 3d": 0.63, "Ti 3d": 1.52, "Se 4p": 0.051}}, "ground_state": {"method": "r²SCAN", "program": "our DFT code", "energy_above_hull_meV_per_atom": 31, "magnetic_order": "antiferromagnetic"}, "notes_on_the_results": {"notes": ["Part of Sc 3d lies far down, among the s bands, which pull its lower mark down to −9.3 eV, and can pull its centre too, which comes out at −3.55 eV, so neither is given as a value.", "Within 1.5 eV of the Fermi level the density of states, per eV and atom and averaged over about 0.1 eV, is highest (2.41) at +1.40 eV. Unaveraged, it is under 0.002, as in a gap or a very light band, from about −2.19 to −1.49 eV."]}, "run_times": {"this_property": ["Our DFT code, r²SCAN single point with density of states (30 atoms, 100 k-points, 486-point k-mesh for the density of states, spin-polarised): 4.7 min on 16 vCPUs (Intel Xeon)."]}}